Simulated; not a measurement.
{"formula": "Ni2ScAsO6", "space_group": "R3", "property": "infrared spectrum", "method": {"name": "r²SCAN+U (U = 2.4 eV on Ni), from the harmonic vibrations at Γ and the Born charges, with those charges from Berry phases, and with the electronic permittivity in HSE06", "program": "dft", "known_error": "In our tests of r²SCAN on 200 measured infrared and Raman lines of 41 crystals, half of the frequencies were within 1.6% and nine in ten within 7%, soft ones worst, but no intensity was compared with a measurement; none of those tests was on a magnet."}, "notes": ["In our tests HSE06's electronic permittivity was 5% below the measured one in MnO, and 7 to 25% below PBEsol+U's in four oxides.", "By symmetry, the optical modes are 9A + 9E, seen in both Raman and infrared spectra.", "Only a few kinds of bond are examined in naming a mode's motion, so it may also stretch others.", "The lines are at their harmonic, transverse frequencies. Stability away from Γ wasn't calculated. Intensities are areas, averaged over directions and for a mole of the formula as it's written. A relative one has the largest as 100. Brackets give the direction of the field that is absorbed. Only the main shares of the kinetic energy are given.", "The remaining notes are on the crystal's structure and ground state.", "In our tests on oxides of divalent Mn or Ni, the gap in r²SCAN with a U was mostly too narrow, by up to 1.8 eV.", "r²SCAN+U can choose the wrong magnetic order, or give one to a crystal that really has none."], "structure": {"cell": {"a": 5.05, "c": 13.698}, "sites": [["Ni", "3a", 0, 0, 0], ["Ni", "3a", 0, 0, 0.4927], ["Sc", "3a", 0, 0, 0.2032], ["As", "3a", 0, 0, 0.6944], ["O", "9b", 0.0091, 0.3726, 0.4281], ["O", "9b", 0.0506, 0.6727, 0.2722]], "relaxed_in": "r²SCAN+U (U = 2.4 eV on Ni)", "starting_structure": "a calculated one from the Alexandria database"}, "values": {"infrared_active_lines": 18, "strongest_line_cm-1": 439, "its_intensity_km_per_mol": 2129, "total_intensity_km_per_mol": 7963, "highest_polar_longitudinal_frequency_cm-1": 738, "lines": [{"frequency_cm-1": 192, "symmetry": "A (∥ c)", "relative_intensity": 0, "raman_active": true, "kinetic_energy": "Ni 74%"}, {"frequency_cm-1": 228, "symmetry": "E (⊥ c)", "relative_intensity": 0, "raman_active": true, "kinetic_energy": "Ni 90%"}, {"frequency_cm-1": 246, "symmetry": "A (∥ c)", "relative_intensity": 3, "raman_active": true, "kinetic_energy": "Ni 51%, Sc 31%, As 17%"}, {"frequency_cm-1": 250, "symmetry": "E (⊥ c)", "relative_intensity": 14, "raman_active": true, "kinetic_energy": "Sc 54%, Ni 32%"}, {"frequency_cm-1": 293, "symmetry": "E (⊥ c)", "relative_intensity": 8, "raman_active": true, "kinetic_energy": "O 84%"}, {"frequency_cm-1": 300, "symmetry": "A (∥ c)", "relative_intensity": 47, "raman_active": true, "kinetic_energy": "O 58%, Sc 23%, Ni 19%"}, {"frequency_cm-1": 330, "symmetry": "E (⊥ c)", "relative_intensity": 29, "raman_active": true, "kinetic_energy": "O 48%, Ni 24%, Sc 16%"}, {"frequency_cm-1": 380, "symmetry": "E (⊥ c)", "relative_intensity": 19, "raman_active": true, "kinetic_energy": "O 66%, As 25%"}, {"frequency_cm-1": 400, "symmetry": "A (∥ c)", "relative_intensity": 3, "raman_active": true, "kinetic_energy": "O 39%, As 35%"}, {"frequency_cm-1": 424, "symmetry": "A (∥ c)", "relative_intensity": 2, "raman_active": true, "kinetic_energy": "O 95%"}, {"frequency_cm-1": 439, "symmetry": "E (⊥ c)", "relative_intensity": 100, "raman_active": true, "kinetic_energy": "O 85%"}, {"frequency_cm-1": 452, "symmetry": "A (∥ c)", "relative_intensity": 43, "raman_active": true, "kinetic_energy": "O 79%"}, {"frequency_cm-1": 503, "symmetry": "E (⊥ c)", "relative_intensity": 50, "raman_active": true, "kinetic_energy": "O 92%"}, {"frequency_cm-1": 555, "symmetry": "A (∥ c)", "relative_intensity": 17, "raman_active": true, "kinetic_energy": "O 98%"}, {"frequency_cm-1": 563, "symmetry": "E (⊥ c)", "relative_intensity": 12, "raman_active": true, "kinetic_energy": "O 94%", "motion": "stretches As–O"}, {"frequency_cm-1": 623, "symmetry": "A (∥ c)", "relative_intensity": 10, "raman_active": true, "kinetic_energy": "O 98%", "motion": "stretches As–O"}, {"frequency_cm-1": 646, "symmetry": "E (⊥ c)", "relative_intensity": 17, "raman_active": true, "kinetic_energy": "O 97%", "motion": "stretches As–O"}, {"frequency_cm-1": 729, "symmetry": "A (∥ c)", "relative_intensity": 0, "raman_active": true, "kinetic_energy": "O 99%", "motion": "stretches As–O"}]}, "ground_state": {"method": "r²SCAN+U", "program": "dft", "energy_above_hull_meV_per_atom": 44, "magnetic_order": "ferrimagnetic"}, "notes_on_the_results": {"notes": ["The Born charges, as means over directions and each element's atoms, are 1.94 for Ni, 4.13 for Sc, 4.93 for As and −2.16 for O. A line's dipole needn't follow from the mean Born charges, since their principal values run from −3.01 to −1.48 for O.", "The remaining notes are on the crystal's structure and ground state.", "Its opposed Ni moments are equal, as in an antiferromagnet, and it counts as ferrimagnetic only because no symmetry relates their sites."]}, "run_times": {"this_property": ["r²SCAN+U finite-difference Γ-point phonons with their ground state (10 atoms, 98 k-points, spin-polarised): 2.0 min on 16 vCPUs (Intel Xeon).", "r²SCAN+U single point with Berry-phase polarisation, 21 runs (10 atoms, 5×5×5 k-mesh, spin-polarised): 25 to 65 s each on 4 vCPUs (Intel Xeon), summing to 19 min.", "HSE06 single point (10 atoms, 3×3×3 k-mesh, spin-polarised): 17 s on 16 vCPUs (Intel Xeon).", "HSE06 DFPT permittivity and Born charges with their ground state (10 atoms, 3×3×3 k-mesh, further k-points of its own for the field's response, spin-polarised): 3.3 min on 16 vCPUs (Intel Xeon).", "Together these used 2.7 vCPU-hours."]}}